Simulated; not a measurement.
{"film": "amorphous Sn–Zn oxide (Sn:Zn = 1:2)", "defect": "one H in an oxygen vacancy", "series": "Single H atoms in oxygen vacancies in amorphous Sn–Zn oxide (Sn:Zn = 1:2), from site to site", "method": "Plane-wave PAW DFT in our DFT code, at the one k-point (¼, ¼, ¼) and at the film's own fixed lattice. r²SCAN found the structures, with the middle of a smooth cutoff at 330 eV in the searches and then at 540 eV. HSE06, DD-PBE0 and HISS are single points at those structures, at 510 eV. DD-PBE0 has 1/ε∞ = 0.269 of exact exchange, by the film's calculated ε∞, and HISS is a double range-separated hybrid. An even number of electrons was relaxed without spin, and then tested for a lower magnetic state in r²SCAN, but in the hybrids only at saddles with a narrow gap. \"HSE06, relaxed\" is no single point, but has each structure converged again in HSE06. At each charge DFT relaxed starting structures about the site, and for a full shell that stayed there a learned potential proposed more. The lowest form at the site was taken, which needn't be the lowest in the cell. Where hops were searched, it then settled, step by step, into any lower minimum that it reaches with its electrons kept, either over less than 0.2 eV or, if that minimum is no hop away, by a way no higher than its lowest hop. Values are for the settled form unless they say otherwise. Only forms with the H on metal were searched, and a hydroxyl beside trapped electrons may lie lower, as one did by 1.1 eV in r²SCAN in a cell of amorphous SnO₂. Further electrons count as the defect's if a metal within 4.2 Å of the H has a good share of them, so their trap may be a new bond beside it. Some starts at −1 moved metals, an O or the H by 1 to 3 Å to make room for one, and how fast such a form arises is unknown. The learned potential followed up only the first round of those starts, and only where that gave a new or lower form. A formation energy has the Fermi level at the conduction edge, counts O from ½O₂ and H from ½H₂ at rest, and has Kumagai and Oba's correction for a charge's images. A level (q/q′) is the Fermi level at which those charges tie. Levels are counted from the same method's conduction edge in the perfect cell, with its atoms at rest, so a negative one is in the gap and a positive one in the band. That edge is at Γ, from a 2×2×2 mesh. Electrons that spread over more than a quarter of the atoms are the band's, and give no value. Atoms' shares and charges, lengths and harmonic wavenumbers are r²SCAN's. A free energy adds the ideal gas and three modes for each atom that comes or goes, and no other change in the film's vibrations or edges. To see whether the glass itself had relaxed, each full shell's form was undone, with any missing O put back in the best of up to 25 holes. A form one hop away wasn't, and may include such a gain. It's the end of one of the lowest few hops, and others may end lower. A metal counts as bonded to O and to H within 2.6 and 2.35 Å for Sn and 2.5 and 2.25 Å for Zn. A bond to O is broken or made if it passes that by 0.15 Å on both sides. Coordinates are in Å from the O, the vacant site, the H or the middle of two H.", "film's_making": "The film is modelled by 6 cubic and periodic cells of 154 atoms, with no surface and no hydrogen of their own. They're fully oxidised (Sn at +4, Zn at +2), so no cation dopes them, and they have no carriers. A learned potential cooled each from a melt, at 30 K/ps from 1,900 to 700 K, at no pressure. Its cations began mixed at random, and cells so small can't show whether they would separate. 1 more of this film's cells was dropped for beginning to crystallise. r²SCAN relaxed the cells to zero pressure, though a cube keeps a shear stress, mostly of 1 to 2 GPa, and aged them: it put a vacancy (neutral, and +2) or a proton at each O, or a hydride beside each metal atom, relaxed, undid that and relaxed again, and kept forms that were over 0.04 eV lower with no O–O or metal–metal bond. A wider search can still find lower ones. A sputtered or ALD film isn't made so, and its structure may differ.", "known_errors": "A random sample of defects was repeated, across some tens of amorphous oxides of In or Sn with various other cations. At the same structures, 34 r²SCAN levels differed in VASP by 0.03 eV, and 70 formation energies by 0.05 (root mean squares; 2 and 4% of the gap). From each method's conduction edge, 136 levels lay on average 0.53 eV higher in r²SCAN than in the RPA with G₀W₀'s edge, and 0.38 higher in HSE06 (20 and 14% of G₀W₀'s gap). DD-PBE0's and HISS's differed from the RPA's by 2 and 4% of it (root mean squares), though their gaps are 19 and 23% wider. None of those was a one-electron level, or that of a hydroxyl's own search. The following tests are of the same methods in amorphous In–Ga–Zn oxides, and not in this film. At 34 sites r²SCAN's search was repeated with twice the effort and another seed. Of their 60 forms, 49 kept their energy within 0.05 eV. Seven came out lower, by up to 0.4 eV (about 30% of r²SCAN's gap), and four higher, by up to 0.75. Forms in five compositions were relaxed again in cells eight times as large, in r²SCAN at the lower cutoff and with no new search. Some bare vacancies then gave their electrons to the band, and fell by 0.4 to 1.5 eV (30% of r²SCAN's gap or more), so the small cell can hold forms that a film wouldn't. They were all three neutral ones whose filled level lay within 0.3 eV of the conduction edge, three of 13 from there to 0.7, and seven of nine at +1 within 0.6, but none of 13 deeper forms. With electrons kept at the defect, 39 levels moved by 0.05 eV (root mean square; 4% of that gap), and 81 formation energies by 0.06, but 20 others, in which more than five atoms move over 0.5 Å, by 0.18 (15%). Those tests were made before starts that rearrange the film were added at −1. With about twice the starts, that form's energy then stayed within 0.05 eV at 11 of 16 sites, fell at two, by up to 0.7 eV (about half of r²SCAN's gap), and rose at three, by up to 0.5. In cells eight times as large, 20 forms with two electrons trapped beside one H were relaxed again too. Five of the nine whose filled level lay over r²SCAN's conduction edge or within 0.3 eV of it gave them to the band, but none of 11 deeper ones. With their electrons kept, their levels moved by 0.05 eV (root mean square; 3% of r²SCAN's gap).", "lab_check": "Nothing that this method gives for defects in this film has been checked against measurements. Against six measured amorphous oxides with Sn or Mg, HSE06's gaps were on average 31% too narrow, and HISS's and DD-PBE0's 12 and 15% off (root mean squares). What follows is of the same method in oxides of In, Ga and Zn alone. We found no measured thermodynamic level or formation energy of this defect in an amorphous film, so those and their trends with composition are unchecked. In crystalline ZnO, r²SCAN makes H on an O site a shallow donor, as is observed. Five of hydrogen's harmonic wavenumbers in crystalline ZnO and In₂O₃ were 5.3% from measured ones in r²SCAN (root mean square, with the stretches' anharmonicity taken out), which just misses our bar of 5%. This defect's two were 8% low and 5% high. HSE06's gap of amorphous InGaZnO₄ is 21% under measured ones, and DD-PBE0's and HISS's are 8 to 9% over.", "cell": {"atoms": "Sn22 Zn44 O88", "side_Å": 12.42, "film's_density_g/cm³": 5.98}, "site": "cell 6, site 121 (SnZn3), an O that was chosen at random, apart from its cell's others", "that_O_in_the_perfect_film": {"its_metals_(and_how_many_O_each_has)": "Zn at 1.90 Å (4 O), Sn at 1.98 Å (6 O), Zn at 2.02 Å (4 O), Zn at 2.35 Å (5 O)", "Bader_charge_e": -1.28, "electron's_potential_energy_over_the_mean_at_O_eV": -0.12, "atoms_within_3.5_Å_xyz": "O 0.00 0.00 0.00; Zn 0.83 -1.67 0.41; Sn 0.05 1.67 1.06; Zn -1.75 -0.88 -0.49; Zn 0.46 -0.31 -2.28; O -0.46 -1.88 -1.57; O 0.19 2.81 -0.64; O -2.11 1.78 0.90; O 2.26 0.28 -1.92; O -0.59 0.51 2.89; O 1.96 1.63 1.58; O -2.47 -1.31 1.28; O -1.01 0.80 -3.11; O 2.68 -1.88 1.02; O 0.22 -3.34 0.95"}, "cell's_gap_eV": {"r²SCAN": 1.21, "HSE06": 2.34, "DD-PBE0": 3.22, "HISS": 3.26, "HSE06, relaxed": 2.4}, "calculated_static_permittivity_in_the_correction": 14.5, "charges": [{"charge": "+1", "starting_structures": "27", "hydrogen_is": "H on metal", "hydrogen": [{"nearest_O_Å": 2.518, "its_metals": "Sn at 1.81 Å (5 O), Zn at 1.84 Å (3 O)", "Bader_charge_e": -0.43}], "from_the_chosen_site_Å": 0.37, "film's_change": {"furthest_move": "O by 0.98 Å", "move_over_0.5_Å": "2 O and 2 Zn", "bonds_broken": "3 Zn–O", "bonds_made": "2 Zn–O"}, "atoms_within_3.5_Å_xyz": "H 0.00 0.00 0.00; Sn -0.12 1.62 0.80; Zn 0.60 -1.74 -0.09; O -0.44 -1.71 -1.79; O 1.79 1.65 1.29; O -0.79 0.55 2.60; Zn 0.27 -0.23 -2.78; Zn -2.31 -1.35 -1.01; O 0.00 2.76 -0.90; O -2.27 1.79 0.59; O -2.53 -1.28 0.92; O 2.02 0.38 -2.22; O 2.39 -1.79 0.67; O 0.02 -3.38 0.61", "H's_wavenumbers_cm⁻¹": [1609, 714, 650], "formation_energy_eV": {"r²SCAN": 3.1, "HSE06": 3.22, "DD-PBE0": 3.63, "HISS": 3.92, "HSE06, relaxed": 3.28}, "of_which_the_images'_correction_in_r²SCAN_eV": 0.06, "a_lower_form_one_hop_away": {"hop": "from H on metal to a hydroxyl", "barrier_in_r²SCAN_eV": 1.36, "formation_energy_eV": {"r²SCAN": 2.98, "HSE06": 3.04, "DD-PBE0": 3.47, "HISS": 3.91, "HSE06, relaxed": 3.11}}, "to_add_for_a_free_energy_eV": {"for its O, against 0.2 bar of O₂": {"100 °C": -0.4}, "for its H, against 0.05 bar of H₂": {"100 °C": 0.3}, "note": "Those two gases can't be in equilibrium together. In H₂, water sets a far lower potential for O, which wasn't calculated."}}, {"charge": "0", "starting_structures": "6, of which 3 gave electrons to the conduction band", "hydrogen_is": "H on metal", "hydrogen": [{"nearest_O_Å": 2.45, "its_metals": "Zn at 1.67 Å (3 O), Zn at 1.69 Å (3 O), Zn at 2.00 Å (4 O)", "Bader_charge_e": -0.43}], "trapped_electrons": {"of_the_highest_filled_level": "Sn with 5 O has 32% (and gains 0.60 e)"}, "from_the_chosen_site_Å": 2.67, "film's_change": {"furthest_move": "O by 1.14 Å", "move_over_0.5_Å": "1 O and 2 Zn", "bonds_broken": "2 Zn–O", "bonds_made": "1 Zn–O"}, "trapped_electrons'_Kohn–Sham_level_eV": {"r²SCAN": -0.64, "HSE06": -1.31, "DD-PBE0": -2.13, "HISS": -1.96, "HSE06, relaxed": -1.29}, "formation_energy_eV": {"r²SCAN": 4.45, "HSE06": 4.33, "DD-PBE0": 4.36, "HISS": 4.62, "HSE06, relaxed": 4.34}}, {"charge": "−1", "starting_structures": "78, of which 39 gave electrons to the conduction band, 17 trapped their charge elsewhere in the film and 2 went to another place or bonding", "hydrogen_is": "H on metal", "hydrogen": [{"nearest_O_Å": 2.449, "its_metals": "Zn at 1.64 Å (3 O), Zn at 1.73 Å (3 O), Zn at 2.01 Å (4 O)", "Bader_charge_e": -0.44}], "trapped_electrons": {"of_the_highest_filled_level": "Sn with 5 O has 25% (and gains 1.02 e), Zn with 3 O has 7% (and gains 0.12 e)", "closest_of_those_metals": "Sn–Zn at 3.04 Å, against 3.48 in the perfect film"}, "from_the_chosen_site_Å": 2.71, "film's_change": {"furthest_move": "O by 1.13 Å", "move_over_0.5_Å": "1 O and 1 Zn", "bonds_broken": "2 Zn–O", "bonds_made": "1 Zn–O"}, "atoms_within_3.5_Å_xyz": "H 0.00 0.00 0.00; Zn 1.50 0.20 0.65; Zn -0.89 -0.55 1.37; Zn -1.39 1.01 -1.04; O -2.41 -0.40 -0.13; O -0.14 2.56 -0.84; O 0.80 -0.60 2.52; O 2.64 -1.18 0.17; O -0.73 -2.07 -2.02; O 2.13 1.74 1.48; O -0.58 1.03 -2.91; O 2.28 0.48 -2.27; Sn 1.18 2.24 -2.30; O -1.67 -1.96 2.28", "H's_wavenumbers_cm⁻¹": [1558, 1150, 523], "trapped_electrons'_Kohn–Sham_level_eV": {"r²SCAN": -0.79, "HSE06": -1.51, "DD-PBE0": -2.32, "HISS": -2.11, "HSE06, relaxed": -1.54}, "formation_energy_eV": {"r²SCAN": 4.15, "HSE06": 3.71, "DD-PBE0": 3.36, "HISS": 3.64, "HSE06, relaxed": 3.67}, "of_which_the_images'_correction_in_r²SCAN_eV": 0.05, "to_add_for_a_free_energy_eV": {"for its O, against 0.2 bar of O₂": {"100 °C": -0.4}, "for its H, against 0.05 bar of H₂": {"100 °C": 0.31}, "note": "Those two gases can't be in equilibrium together. In H₂, water sets a far lower potential for O, which wasn't calculated."}}], "level_(+1/−1)_from_the_conduction_edge_eV": {"r²SCAN": 0.53, "HSE06": 0.24, "DD-PBE0": -0.14, "HISS": -0.14, "HSE06, relaxed": 0.2}, "that_level_with_the_lower_forms_one_hop_away_eV": {"r²SCAN": 0.58, "HSE06": 0.33, "DD-PBE0": -0.06, "HISS": -0.13, "HSE06, relaxed": 0.28}, "stable_charge_at_the_conduction_edge,_before_any_hop": {"r²SCAN": "+1", "HSE06": "+1", "DD-PBE0": "−1", "HISS": "−1", "HSE06, relaxed": "+1"}, "those_methods_agree_on_it": false, "formation_energy_of_this_site's_vacancy_with_no_H,_before_any_settling_elsewhere,_by_charge_eV": {"+2": {"r²SCAN": 4.09, "HSE06": 4.45, "DD-PBE0": 5.26, "HISS": 5.59, "HSE06, relaxed": 4.55}, "0": {"r²SCAN": 3.44, "HSE06": 3.26, "DD-PBE0": 3.31, "HISS": 3.72, "HSE06, relaxed": 3.24}}, "energy_of_filling_it_from_H₂,_for_each_H,_with_electrons_at_the_conduction_edge_eV": {"from charge 0 to +1": {"r²SCAN": -0.34, "HSE06": -0.04, "DD-PBE0": 0.32, "HISS": 0.2, "HSE06, relaxed": 0.04}, "from charge +2 to +1": {"r²SCAN": -1.0, "HSE06": -1.23, "DD-PBE0": -1.63, "HISS": -1.67, "HSE06, relaxed": -1.27}}, "notes": ["At charge 0, the program warns of unconfirmed_state in r²SCAN, HSE06, DD-PBE0, HISS and relaxed HSE06."], "note_on_the_runs": "A run of rough relaxations has up to four, with the time of all and the steps of the longest.", "run_times": ["rough r²SCAN relaxations of a search, in our DFT code, 51 runs (154 atoms): 78 to 2,656 s each on 4 vCPUs (AMD EPYC, Intel Xeon).", "relaxations with a learned potential, and not DFT, 2 runs (154 atoms): 6 to 7 s each on one shared H100.", "r²SCAN relaxation and single point, in our DFT code, 6 runs (154 atoms): 129 to 1,038 s each on 8 vCPUs (AMD EPYC, Intel Xeon).", "single points in HSE06, DD-PBE0, HISS, with the search for lower states, in our DFT code, 4 runs (154 atoms): 38 to 164 s each on one H100.", "HSE06 relaxation and single point, in our DFT code, 4 runs (154 atoms): 23 to 65 s each on one H100.", "r²SCAN force constants by finite differences, in our DFT code, 3 runs (154 atoms): 210 to 217 s each on 8 vCPUs (AMD EPYC, Intel Xeon).", "the molecule O₂ in each method, in our DFT code (2 atoms): 188 s on 8 vCPUs (Intel Xeon).", "the molecule H₂ in each method, in our DFT code (2 atoms): 237 s on 8 vCPUs (Intel Xeon).", "single points in r²SCAN, HSE06, DD-PBE0, HISS, with the search for lower states, in our DFT code (154 atoms): 2,787 s on 32 vCPUs (AMD EPYC).", "single points in HSE06, with the search for lower states, in our DFT code (154 atoms): 1,422 s on 32 vCPUs (AMD EPYC)."]}